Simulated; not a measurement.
{"material": "amorphous SiO₂/largely crystalline HfO₂ with an oxide layer of 75% Tl and 25% Sc", "family": "dipole layers between amorphous silica and largely crystalline hafnia", "design": {"dopant": "Sc", "codopant": "Tl", "share": 75}, "added_cations_1e14_per_cm2": {"Sc": 1.81, "Tl": 5.44}, "method": "Learned potentials made this structure. NEP89 quenched the two films, and PET-MAD relaxed them, and then, with every mass set to 25 u, melted the middle of the stack at 5000 K, held it at 3200 K for 4.5 ps, cooled it to 1400 K in 9 ps and then to 100 K, and relaxed it. r²SCAN at 500 eV (PAW, Γ point, dipole correction) then relaxed it for up to 12 steps, towards 0.12 eV/Å. Atoms tagged 0 stayed where the potentials put them, and those tagged 2 moved as one body. The undoped stacks' and crystalline oxides' values were calculated beforehand in the DFT code, with the same PAW files. A threshold shift is the vacuum step of a blank, which is the same stack with a layer of HfO₂, less this stack's.", "check_against_measurements": "This method missed its check: for six elements, differences between mean shifts were 0.32 V off, where 0.25 was allowed and predicting no change gives 0.44. That supports a large change's direction, and not its size. The other quantities are unchecked. Measured with Sc alone, in other stacks: −0.05 V for a whole film of its oxide, with fixed charge taken out (Adachi et al., ECS Transactions 11(4), 157, 2007). No measured shift was compared for Tl.", "limits": "There is no silicon channel, gate metal or fixed charge, and the layer was put at the interface by hand. The potentials have no explicit long-range electrostatics. PET-MAD's energies favour large dipoles more than r²SCAN's do, so it probably exaggerates differences between layers. The slab's free faces can set its gap. The melt's height is fixed by an assumed volume for each oxide, which the added thickness mostly repeats.", "note": "This is one small glass. Its step scatters from glass to glass by 0.6 to 1.2 V, depending on the layer, so only the mean of many is a prediction. A state's shares are as the DFT code divides it among the atoms, and another division would give other shares.", "zero_of_the_shifts": "The blank only adds HfO₂ to HfO₂, which should shift nothing, yet its vacuum step lies 0.26 ± 0.05 V from that of the stack with no layer, for an unknown cause. So the zero of these shifts is unsure by about that much, and those from the blank were mostly more negative than the measured ones.", "threshold_shift_of_all_cells_V": {"mean": -1.043, "standard_error": 0.072, "cells": 125, "mean_from_the_stack_with_no_layer": -0.776}, "r2SCAN": {"vacuum_step_hafnia_less_silica_eV": 1.812, "slab_gap_eV": 2.57, "highest_filled_state_shares": {"O": 0.94, "Si": 0.0, "Hf": 0.05, "Tl": 0.0, "Sc": 0.0}, "lowest_empty_state_shares": {"O": 0.66, "Si": 0.31, "Hf": 0.0, "Tl": 0.03, "Sc": 0.0}, "threshold_shift_V": -2.266, "largest_force_left_eV_per_angstrom": 0.062, "dopants": {"Sc": {"effective_coordination_number": 5.14, "oxygen_bond_angstrom": 2.073, "share_of_its_oxygens_on_Si": 0.3, "share_of_its_oxygens_on_Hf": 0.8}, "Tl": {"effective_coordination_number": 3.81, "oxygen_bond_angstrom": 2.624, "share_of_its_oxygens_on_Si": 0.48, "share_of_its_oxygens_on_Hf": 0.57}}, "Si_O_Si_bridges": 46, "oxygens_on_one_Si": 5, "O_O_bonds": 0}, "structure_from_the_learned_potentials": {"cell_angstrom": [10.5, 10.5, 30.0], "elements": "O O Si Si Si O O O Si O O Si O O Si O Si O Si Si O O O O O Si O Si O O O O Si O Si Si O O Si O O O O Si O O O O O O Si O O Si O O O O O O Si O Si O Si Si O O O Si Si O O O O O O O Hf O O Hf O Hf O Hf Hf O Hf O Hf Hf O O Hf O O O Hf O O O O O O Hf O O Hf O O Hf O O Hf O Hf O Hf O Hf Hf Hf O Hf O Hf O O O Hf O O O O O O O O O Hf O O Hf O O Tl Tl Sc Tl Tl O O O Tl Sc O Tl", "tags": "11100011100110011011101000011110000000100010011110101111001111101011100022111121112122111221121122212221122111211111211112212211121212112211111211111111111111", "positions_angstrom": [[7.207, 8.956, 10.484], [0.899, 1.031, 10.59], [9.193, 3.055, 12.879], [5.177, 0.056, 7.165], [10.236, 8.836, 7.551], [8.065, 0.122, 8.864], [6.982, 0.2, 13.496], [1.91, 9.094, 10.125], [6.866, 9.603, 14.662], [1.141, 4.42, 7.944], [4.697, 5.555, 5.984], [1.129, 1.885, 11.959], [8.271, 9.197, 15.333], [2.021, 5.082, 5.579], [1.091, 3.98, 6.378], [0.073, 3.136, 11.95], [7.075, 6.892, 13.583], [6.965, 6.523, 7.127], [2.076, 0.209, 9.792], [4.834, 4.32, 9.789], [1.112, 6.604, 9.569], [5.476, 10.496, 8.728], [8.194, 6.757, 9.545], [4.266, 1.364, 6.766], [8.49, 2.088, 7.135], [3.159, 6.142, 6.11], [2.283, 10.496, 5.794], [6.744, 10.339, 9.769], [8.334, 1.821, 12.339], [3.47, 0.457, 10.532], [5.948, 4.81, 10.91], [9.384, 10.019, 6.755], [2.674, 8.983, 6.308], [4.204, 9.258, 6.885], [2.622, 1.268, 6.778], [8.585, 3.684, 6.791], [8.774, 4.814, 7.972], [2.877, 6.382, 7.697], [3.982, 1.757, 11.337], [6.706, 0.15, 6.558], [2.934, 7.616, 5.426], [1.292, 8.655, 7.139], [1.924, 2.087, 15.306], [8.154, 0.487, 7.286], [1.854, 2.555, 6.199], [9.917, 7.94, 11.157], [3.263, 4.889, 9.732], [6.224, 8.217, 13.976], [4.602, 2.774, 10.215], [9.471, 7.399, 7.358], [6.615, 1.401, 12.473], [7.084, 4.106, 6.2], [7.729, 7.08, 12.122], [0.48, 1.608, 14.734], [6.616, 0.997, 10.848], [6.088, 5.597, 13.386], [10.009, 3.853, 5.945], [5.543, 4.683, 8.348], [5.054, 8.902, 18.278], [8.321, 4.396, 12.484], [8.286, 7.765, 10.81], [8.163, 6.516, 14.666], [0.598, 8.117, 10.028], [2.164, 1.002, 8.338], [6.648, 4.465, 12.369], [2.068, 5.464, 8.76], [0.78, 0.954, 13.239], [4.873, 1.182, 12.537], [6.243, 3.009, 12.898], [8.352, 6.4, 7.99], [6.032, 5.204, 6.874], [10.206, 9.215, 9.131], [9.237, 3.437, 22.929], [1.731, 10.298, 22.311], [7.649, 0.766, 17.471], [8.987, 3.137, 18.898], [8.2, 5.66, 17.525], [7.133, 9.86, 20.291], [3.174, 8.698, 22.759], [0.05, 0.606, 15.924], [7.419, 4.622, 20.875], [7.209, 7.979, 19.583], [9.816, 8.782, 24.574], [5.667, 3.725, 21.515], [1.762, 1.703, 24.236], [2.943, 1.662, 22.573], [5.703, 0.152, 17.601], [4.761, 5.662, 21.74], [8.913, 7.107, 16.407], [3.991, 3.48, 22.725], [8.548, 1.519, 22.725], [0.534, 0.18, 20.473], [9.968, 5.02, 21.165], [6.672, 4.854, 23.47], [5.68, 0.035, 21.619], [10.423, 8.397, 17.0], [9.628, 7.132, 22.688], [7.074, 7.845, 24.501], [5.799, 6.718, 23.549], [1.904, 0.296, 18.89], [9.742, 10.273, 22.434], [1.367, 3.654, 22.436], [1.843, 8.75, 24.389], [7.069, 1.967, 21.418], [9.584, 0.118, 19.037], [0.488, 7.024, 24.149], [1.585, 6.914, 22.451], [9.786, 1.797, 20.963], [3.094, 9.007, 19.071], [0.979, 8.672, 20.046], [1.754, 5.129, 24.459], [3.74, 1.974, 19.382], [2.572, 7.157, 14.985], [5.704, 10.125, 15.655], [8.031, 1.47, 19.417], [3.96, 1.248, 17.381], [8.582, 5.342, 22.69], [5.888, 6.531, 19.241], [0.925, 3.633, 20.317], [9.003, 7.134, 19.915], [0.489, 6.782, 20.551], [2.885, 5.274, 22.75], [0.374, 3.486, 24.13], [3.348, 7.786, 20.717], [8.244, 8.641, 23.096], [9.758, 1.521, 24.417], [1.66, 7.37, 16.675], [0.177, 6.127, 15.948], [4.67, 1.86, 21.265], [7.241, 10.435, 23.093], [4.062, 5.995, 19.83], [9.778, 5.312, 24.47], [0.286, 5.385, 18.985], [5.258, 8.49, 22.312], [7.322, 7.121, 22.028], [4.1, 10.371, 20.136], [3.804, 6.865, 23.811], [4.17, 0.122, 22.997], [4.563, 3.95, 19.762], [7.807, 8.403, 17.747], [8.673, 5.055, 19.349], [1.999, 1.831, 20.804], [2.204, 5.252, 20.687], [0.55, 10.371, 24.023], [5.934, 1.637, 19.008], [2.912, 6.892, 18.259], [3.485, 9.176, 13.99], [0.987, 5.952, 13.61], [2.014, 0.645, 16.947], [8.967, 2.577, 9.88], [5.32, 6.895, 16.681], [2.091, 3.113, 18.73], [2.639, 2.472, 11.98], [2.543, 9.238, 16.933], [0.204, 3.837, 16.912], [9.173, 10.019, 17.084], [9.819, 2.77, 14.369], [4.236, 2.967, 15.14]]}, "structure_after_r2SCAN": {"cell_angstrom": [10.5, 10.5, 30.0], "elements": "O O Si Si Si O O O Si O O Si O O Si O Si O Si Si O O O O O Si O Si O O O O Si O Si Si O O Si O O O O Si O O O O O O Si O O Si O O O O O O Si O Si O Si Si O O O Si Si O O O O O O O Hf O O Hf O Hf O Hf Hf O Hf O Hf Hf O O Hf O O O Hf O O O O O O Hf O O Hf O O Hf O O Hf O Hf O Hf O Hf Hf Hf O Hf O Hf O O O Hf O O O O O O O O O Hf O O Hf O O Tl Tl Sc Tl Tl O O O Tl Sc O Tl", "tags": "11100011100110011011101000011110000000100010011110101111001111101011100022111121112122111221121122212221122111211111211112212211121212112211111211111111111111", "positions_angstrom": [[7.186, 8.951, 10.434], [0.886, 1.101, 10.669], [9.134, 3.324, 12.817], [5.177, 0.056, 7.165], [10.236, 8.836, 7.551], [8.065, 0.122, 8.864], [6.977, 0.537, 13.652], [1.884, 9.154, 10.157], [6.654, 9.914, 14.765], [1.141, 4.42, 7.944], [4.697, 5.555, 5.984], [1.075, 2.043, 12.012], [7.993, 9.519, 15.564], [2.021, 5.082, 5.579], [1.091, 3.98, 6.378], [0.03, 3.306, 11.891], [6.979, 7.177, 13.671], [6.965, 6.523, 7.127], [2.05, 0.275, 9.846], [4.826, 4.392, 9.806], [1.125, 6.633, 9.55], [5.476, 10.496, 8.728], [8.19, 6.761, 9.556], [4.266, 1.364, 6.766], [8.49, 2.088, 7.135], [3.159, 6.142, 6.11], [2.283, 10.496, 5.794], [6.741, 10.364, 9.792], [8.292, 2.058, 12.294], [3.453, 0.559, 10.544], [5.848, 5.017, 10.916], [9.384, 10.019, 6.755], [2.674, 8.983, 6.308], [4.204, 9.258, 6.885], [2.622, 1.268, 6.778], [8.585, 3.684, 6.791], [8.774, 4.814, 7.972], [2.877, 6.382, 7.697], [3.955, 1.861, 11.356], [6.706, 0.15, 6.558], [2.934, 7.616, 5.426], [1.292, 8.655, 7.139], [1.682, 2.549, 15.397], [8.154, 0.487, 7.286], [1.854, 2.555, 6.199], [9.912, 7.948, 11.146], [3.246, 4.904, 9.726], [6.123, 8.538, 13.963], [4.633, 2.846, 10.232], [9.471, 7.399, 7.358], [6.588, 1.594, 12.493], [7.084, 4.106, 6.2], [7.73, 7.286, 12.227], [0.282, 1.999, 14.814], [6.656, 1.009, 10.886], [6.049, 5.839, 13.393], [10.009, 3.853, 5.945], [5.543, 4.683, 8.348], [4.672, 9.623, 18.497], [8.252, 4.637, 12.387], [8.274, 7.788, 10.832], [8.001, 6.875, 14.837], [0.602, 8.136, 10.042], [2.164, 1.002, 8.338], [6.581, 4.697, 12.375], [2.068, 5.464, 8.76], [0.663, 1.254, 13.362], [4.879, 1.318, 12.526], [6.188, 3.218, 12.846], [8.352, 6.4, 7.99], [6.032, 5.204, 6.874], [10.206, 9.215, 9.131], [8.864, 4.105, 23.162], [1.358, 10.966, 22.543], [7.299, 1.339, 17.631], [8.451, 3.74, 19.054], [7.759, 6.295, 17.788], [6.834, 10.49, 20.586], [2.801, 9.366, 22.991], [-0.232, 1.068, 16.024], [7.05, 5.299, 21.117], [6.908, 8.613, 19.899], [9.443, 9.449, 24.806], [5.308, 4.37, 21.764], [1.389, 2.371, 24.468], [2.57, 2.329, 22.805], [5.355, 0.751, 17.664], [4.397, 6.322, 21.973], [8.581, 7.642, 16.632], [3.618, 4.148, 22.957], [8.176, 2.186, 22.957], [0.18, 0.85, 20.706], [9.611, 5.667, 21.403], [6.3, 5.522, 23.702], [5.307, 0.686, 21.86], [10.074, 8.932, 17.257], [9.255, 7.799, 22.92], [6.702, 8.512, 24.733], [5.426, 7.386, 23.781], [1.568, 0.944, 19.089], [9.369, 10.941, 22.666], [0.994, 4.321, 22.668], [1.47, 9.417, 24.621], [6.702, 2.63, 21.615], [9.254, 0.758, 19.215], [0.115, 7.692, 24.381], [1.212, 7.581, 22.683], [9.393, 2.432, 21.157], [2.725, 9.635, 19.338], [0.607, 9.336, 20.305], [1.381, 5.796, 24.691], [3.39, 2.574, 19.595], [2.166, 7.67, 15.221], [5.464, 10.463, 15.725], [7.639, 2.032, 19.627], [3.62, 1.856, 17.495], [8.209, 6.009, 22.922], [5.514, 7.246, 19.493], [0.607, 4.304, 20.56], [8.689, 7.755, 20.135], [0.136, 7.422, 20.789], [2.512, 5.942, 22.982], [0.001, 4.154, 24.362], [2.974, 8.411, 20.952], [7.871, 9.309, 23.328], [9.385, 2.189, 24.649], [1.315, 7.928, 16.942], [-0.152, 6.617, 16.298], [4.292, 2.515, 21.479], [6.868, 11.102, 23.325], [3.714, 6.618, 20.071], [9.405, 5.98, 24.702], [-0.091, 5.929, 19.21], [4.886, 9.157, 22.544], [6.955, 7.812, 22.224], [3.658, 10.98, 20.452], [3.431, 7.532, 24.043], [3.797, 0.79, 23.229], [4.242, 4.578, 19.987], [7.467, 9.016, 18.018], [8.307, 5.648, 19.583], [1.63, 2.481, 21.023], [1.855, 5.911, 20.917], [0.177, 11.039, 24.255], [5.527, 2.092, 19.214], [2.568, 7.504, 18.51], [3.16, 9.632, 14.337], [0.589, 6.3, 14.006], [1.678, 1.215, 17.141], [8.941, 2.561, 9.906], [5.122, 7.575, 17.025], [1.77, 3.764, 18.954], [2.607, 2.577, 11.981], [2.181, 9.817, 17.133], [-0.198, 4.268, 17.166], [8.827, 10.561, 17.333], [9.669, 3.149, 14.338], [3.991, 3.338, 15.25]]}, "run_times": ["melt and quench of 2 cells with the learned potential PET-MAD, 64 runs (158 atoms): 2,250 to 5,019 s each on 4 vCPUs (AMD EPYC, Intel Xeon).", "r²SCAN relaxation, 125 runs (158 atoms): 89 to 966 s each on 16 vCPUs (AMD EPYC, Intel Xeon).", "HSE06 single point, 4 runs (158 atoms): 521 to 695 s each on 16 vCPUs (AMD EPYC, Intel Xeon)."]}